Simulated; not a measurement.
{"formula": "Ba2Sr6Pt", "space_group": "Fm-3m", "property": "plasma frequency and Fermi velocity", "method": {"name": "r²SCAN", "program": "The DFT code and BoltzTraP2 26.3.1", "known_error": "In our tests on 28 metals, its plasma frequencies missed the measured ones by 13% in the median and were mostly too high, most of all in the magnets Fe and FeSn, at 1.7 and 2.6 times the measured."}, "notes": ["BoltzTraP2 interpolated the bands from 286 irreducible k-points. The sums over the Fermi surface are at 300 K, without spin–orbit coupling. The plasma frequency is Drude's, unscreened. All electrons are taken to have one mean free path λ, which isn't calculated. Correlations that make electrons heavier are left out.", "These are the figures of the magnetic order that is given, and can change much with that order."], "caution": "The crystal's structure or ground state is in some doubt; see the notes after the results.", "structure": {"cell": {"a": 12.369}, "sites": [["Ba", "8c", 0.25, 0.25, 0.25], ["Sr", "24e", 0.2421, 0, 0], ["Pt", "4a", 0, 0, 0]], "relaxed_in": "r²SCAN", "starting_structure": "a calculated one from the Alexandria database"}, "values": {"plasma_frequency_eV": 1.78, "rms_fermi_velocity_1e5_m_per_s": 3.02, "resistivity_times_mean_free_path_1e-16_ohm_m2": 52.0, "spin_polarisation_of_current_percent": 0}, "ground_state": {"method": "r²SCAN", "program": "dft", "energy_above_hull_meV_per_atom": 5, "magnetic_order": "ferromagnetic"}, "notes_on_the_results": {"notes": ["The mean plasma frequency is 1.26 eV for the majority spin and 1.26 eV for the minority spin, which add in squares. In these sums the two spins have 0.36 and 0.34 states per eV and atom, with root-mean-square velocities of 2.99 and 3.05 × 10⁵ m/s. With one relaxation time, the current's spin polarisation is 0%.", "The remaining notes are on the crystal's structure and ground state.", "DFT often gives a metal weak moments that the real one lacks, so this one's may not be real."]}, "run_times": {"this_property": ["r²SCAN single point with band energies, 9 runs (9 atoms, 6×6×6 k-mesh, spin-polarised): from 20 s (bands at 22 k-points) to 64 s (bands at 320 k-points) on 16 vCPUs (AMD EPYC), summing to 6.1 min.", "BoltzTraP2, band interpolation and Boltzmann transport, 5 runs (9 atoms, 14 bands): from 3 s (16 irreducible k-points) to 7 s (286 irreducible k-points) on 4 vCPUs (Intel Xeon), summing to 19 s.", "Together these used 98 vCPU-minutes."]}}